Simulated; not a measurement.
{"formula": "Sc2ZrNiAg2Al3", "space_group": "Amm2", "property": "orbital make-up of the electronic states", "method": {"name": "r²SCAN, with Löwdin's projections of the states", "program": "our DFT code", "known_error": "In our tests on 61 crystals, our DFT code and VASP agreed within 0.05 eV on a centre and 1 point on a share nine times in ten, but another choice of orbitals often changes a share by 10 to 60% of itself, and typically moves a centre by 0.1 eV, or by 0.3 for an early metal's d and 0.7 for a metal's p."}, "notes": ["Our DFT code projects the states on free atoms' orbitals, made orthogonal by Löwdin's method, and our own script averages over energy, so counts and shares are approximate.", "A shell's centre is the mean energy of the middle 80% of its filled states, over all its element's atoms, and its marks are the means around their 10% and 90% points. Its count includes its share of the bonds, so a formally empty shell has one too.", "Energies are from the Fermi level, and states are counted down to −12 eV, or −17 for Sc 3d, Zr 4d and Al 3p. A shell may have gaps between its marks, so its centre is a mean and needn't be a level. Weight in a distant band can pull a mark far out, and the centre too.", "Densities of states are of both spins, and are converged to about 5%, except beside narrow peaks and in dips. Those at the Fermi level are averaged over about 0.1 eV, so beside a steep edge they take in its tail.", "The rest of the states lies in shells that aren't named, such as most elements' outer s, or in no orbital, as between the atoms. Most metals' empty p shells aren't projected on, so their neighbours' counts and shares take in part of that weight.", "The d shell of Sc is wide enough to take in part of the neighbours' states, so its weight in the filled states and at the Fermi level can be too high."], "structure": {"cell": {"a": 3.94, "b": 12.002, "c": 6.765}, "sites": [["Sc", "4d", 0, 0.1959, 0], ["Zr", "2a", 0, 0, 0.4078], ["Ni", "2a", 0, 0, 0.8058], ["Ag", "4e", 0.5, 0.1702, 0.3042], ["Al", "2b", 0.5, 0, 0.0401], ["Al", "4e", 0.5, 0.1135, 0.6878]], "relaxed_in": "r²SCAN", "starting_structure": "a calculated one from the Open Quantum Materials Database"}, "values": {"filled_shells": {"Sc 3d": {"electrons_per_atom": 1.8, "centre_eV": -1.81, "lower_mark_eV": -5.5, "upper_mark_eV": -0.2}, "Zr 4d": {"electrons_per_atom": 3.1, "centre_eV": -1.85, "lower_mark_eV": -5.4, "upper_mark_eV": -0.3}, "Ni 3d": {"electrons_per_atom": 8.9, "centre_eV": -2.23, "lower_mark_eV": -3.1, "upper_mark_eV": -1.1}, "Ag 4d": {"electrons_per_atom": 9.7, "centre_eV": -5.74, "lower_mark_eV": -6.2, "upper_mark_eV": -5.0}, "Al 3p": {"electrons_per_atom": 2.6, "centre_eV": -2.86, "lower_mark_eV": -6.3, "upper_mark_eV": -0.5}}, "states_at_the_fermi_level_per_eV_per_atom": 0.58, "mean_states_per_eV_per_atom_in_ranges_from_the_fermi_level": {"−1.5 to 0 eV": 0.65, "−0.3 to 0 eV": 0.62, "0 to 0.3 eV": 0.6, "0 to 1.5 eV": 0.62}, "shares_at_the_fermi_level_percent": {"Sc 3d": 35, "Zr 4d": 23, "Al 3p": 20, "Ni 3d": 6, "Ag 4d": 3, "the rest": 13}, "states_at_the_fermi_level_per_eV_per_atom_of_its_element": {"Sc 3d": 0.9, "Zr 4d": 1.2, "Ni 3d": 0.3, "Ag 4d": 0.082, "Al 3p": 0.35}}, "ground_state": {"method": "r²SCAN", "program": "our DFT code", "energy_above_hull_meV_per_atom": 55, "magnetic_order": "none"}, "notes_on_the_results": {"notes": ["Within 1.5 eV of the Fermi level the density of states, per eV and atom and averaged over about 0.1 eV, is highest (1.07) at +1.25 eV. It stays above half of that from +0.93 to +1.48 eV. Within 1.5 eV of the Fermi level it is lowest (0.29) at +0.70 eV."]}, "run_times": {"this_property": ["Our DFT code, r²SCAN single point with density of states (9 atoms, 324 k-points, 2,057-point k-mesh for the density of states): 39 s on 16 vCPUs (AMD EPYC)."]}}